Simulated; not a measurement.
{"formula": "La3NdO4Se3", "space_group": "Amm2", "property": "effective masses", "method": {"name": "r²SCAN without spin–orbit coupling or phonons, as the bare bands' conductivity masses, averaged over each edge's carriers at 300 K", "program": "Our DFT code and BoltzTraP2 26.3.1", "known_error": "We have no test with 4f electrons in the core, and in our tests against HSE06 with spin–orbit coupling, r²SCAN's mean masses were 8% off for the electrons of 12 semiconductors and 13% off for the holes of nine, which were mostly too light."}, "notes": ["A carrier's mass is the harmonic mean over directions.", "The distance to the next band is the least at one k-point, among the states within 0.1 eV of the edge.", "Real 4f levels, which are left out, can lie within the gap, and then take the place of a band edge.", "Coordinates of k are in the reciprocal axes of the conventional cell.", "The remaining notes are on the crystal's structure and ground state.", "Nd is calculated as trivalent, with its 4f electrons held in the core, so their moment and levels are left out. Its PAW file is pslibrary's, regenerated with an added f projector that was set by agreement with VASP.", "The gap in r²SCAN is typically 20 to 30% too narrow, by our tests."], "caution": "Some of these results are doubtful; see the notes after them.", "values": {"electron_mass_mₑ": 0.32, "electron_masses_by_direction_mₑ": {"along a": 0.11, "along b": 2.3, "along c": 3.5}, "electron_density_of_states_mass_mₑ": 0.84, "effective_density_of_conduction_states_at_300_K_per_cm3": 1.9e+19, "conduction_bottom_at": "zone-boundary point k = (0.5, 0, 0)", "distance_to_the_next_conduction_band_eV": 1.13, "hole_mass_mₑ": 0.6, "hole_masses_by_direction_mₑ": {"along a": 0.22, "along b": 2.1, "along c": 10}, "hole_density_of_states_mass_mₑ": 3.5, "effective_density_of_valence_states_at_300_K_per_cm3": 1.6e+20, "valence_top_at": "zone-boundary point k = (0.5, 0, 0)", "distance_to_the_next_valence_band_eV": 0.0}, "structure": {"cell": {"a": 8.534, "b": 4.082, "c": 13.191}, "sites": [["La", "2a", 0, 0, 0], ["La", "4c", 0.2385, 0, 0.3152], ["Nd", "2b", 0.5, 0, 0.9815], ["O", "2a", 0, 0, 0.413], ["O", "2b", 0.5, 0, 0.386], ["O", "4c", 0.2462, 0, 0.9103], ["Se", "2a", 0, 0, 0.6892], ["Se", "4c", 0.3543, 0, 0.6391]], "relaxed_in": "r²SCAN", "starting_structure": "a calculated one from the Open Quantum Materials Database"}, "ground_state": {"method": "r²SCAN", "program": "our DFT code", "energy_above_hull_meV_per_atom": 0, "magnetic_order_without_4f_moments": "none"}, "notes_on_the_results": {"notes": ["HSE06 puts the valence top near k = (0.5, 0.33, 1), so the holes' masses may differ from these."]}, "run_times": {"this_property": ["Our DFT code, r²SCAN single point with band energies (11 atoms, 48 k-points, bands at 56 k-points): 32 s on 4 vCPUs (Intel Xeon).", "Our DFT code, r²SCAN single point with band energies, 5 runs (11 atoms, 48 k-points): from 22 s (bands at 172 k-points) to 37 s (bands at 320 k-points) on 16 vCPUs (Intel Xeon), summing to 2.4 min.", "BoltzTraP2, band interpolation and Boltzmann transport (11 atoms, 3 bands, 697 irreducible k-points): 21 s on 4 vCPUs (Intel Xeon).", "Together these used 42 vCPU-minutes."]}}